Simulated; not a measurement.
{"formula": "Ca2MgO3", "space_group": "P-3m1", "property": "refractive index and optical absorption", "method": {"name": "r²SCAN by independent particles, moved to HSE06's gap, without excitons, local fields, phonons or spin–orbit coupling", "program": "dft", "known_error": "In our tests on 54 crystals with direct gaps over 1.2 eV, it missed the refractive index measured below the gap by 3% on average, while Abbe numbers were about a quarter too high, and absorption near the edge was often only half the measured."}, "notes": ["The onsets rest on HSE06's gap, which is too narrow in such oxides, and leave out excitons, which lower a real edge and so take back some of that error: little of it in MgO, and more than all of it in cubic Li₂O.", "The remaining notes are on the crystal's structure and ground state.", "The gap in r²SCAN is typically 20 to 30% too narrow, by our tests."], "structure": {"cell": {"a": 3.257, "c": 7.999}, "sites": [["Ca", "2d", "1/3", "2/3", 0.323], ["Mg", "1a", 0, 0, 0], ["O", "1b", 0, 0, 0.5], ["O", "2d", "1/3", "2/3", 0.8536]], "relaxed_in": "r²SCAN", "starting_structure": "a calculated one from the Open Quantum Materials Database"}, "values": {"refractive_index_at_long_wavelengths": 1.82, "electronic_permittivity": 3.3, "refractive_index_at_589_nm": 1.84, "refractive_index_at_589_nm_by_polarisation": {"across c": 1.84, "along c": 1.85}, "birefringence_at_long_wavelengths": 0.003, "birefringence_at_589_nm": 0.004, "abbe_number": 44, "onset_of_direct_absorption_at_1_per_μm_eV": 6.03, "onset_above_band_gap_eV": 0.3, "onset_of_direct_absorption_at_10_per_μm_eV": 6.09, "direct_absorption_at_589_nm_per_μm": 0, "efficiency_of_an_ideal_solar_cell_0.5_μm_thick_by_direct_absorption_percent": 0.0}, "ground_state": {"method": "r²SCAN", "program": "dft", "energy_above_hull_meV_per_atom": 80, "magnetic_order": "none"}, "notes_on_the_results": {"notes": ["Every transition is moved up by 0.83 eV, which makes the least direct gap 6.01 eV, as in HSE06. The band gap in HSE06 is 5.73 eV, and without phonons nothing is absorbed between the two.", "The transition across r²SCAN's least direct gap, at Γ, is allowed: its Kane energy 2|p|²/m is 3.33 eV, as a mean over polarisations (0.00 across c and 10 along c). Another strong transition lies only 0.10 eV higher, and isn't counted.", "The polarisations' onsets lie close together: their spread, from where one reaches 1 per μm to where all do, is 0.02 eV.", "Up to 13 eV, the mean ε₂, smoothed, has a peak of 5.0 at 10.7 eV."]}, "run_times": {"this_property": ["HSE06 single point with band energies (6 atoms, 72 k-points, bands at 1 k-point): 5 s on 16 vCPUs (AMD EPYC).", "r²SCAN single point with independent-particle optics, 2 runs (6 atoms, 243 k-points): 3 s (1 k-point for the optics, 22 empty bands) and 1.9 min (28 empty bands) on 4 vCPUs (AMD EPYC).", "Together these used 9.0 vCPU-minutes."]}}